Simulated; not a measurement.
{"formula": "CoSe", "space_group": "P6_3/mmc", "property": "relaxed structure and formation energy", "method": {"name": "r²SCAN", "program": "dft", "known_error": "On magnetic metals in our tests, it missed measured formation enthalpies by 0.08 eV per atom and volumes by 2% on average. Its competing phases and elements may have used any of our builds. Put on one zero, their energies agreed within 0.13 meV per atom in nine of ten, but about one magnetic run in fifty ended in another state."}, "notes": ["A learned potential took the relaxation's first steps, and DFT finished it. No distortion of lower symmetry was looked for, except any that an order of spins or orbitals brings, so the crystal may be unstable against one.", "The hull is built from a list of measured and predicted phases of these elements, in the same method. Most of those were relaxed by a learned potential and then loosely by DFT, which in a few left the potential's cell as it was.", "In our tests the cohesive energies of 22 transition metals missed by 0.4 eV per atom on average, and a compound carries its elements' errors in proportion.", "The states at the Fermi level are averaged over about 0.1 eV.", "The formation energy is relative to ferromagnetic fcc Co (lower in r²SCAN than its usual form) and trigonal Se.", "A real form can lie above another if it is made at high pressure or temperature. DFT can also misrank two forms, as r²SCAN puts rutile above anatase, and hcp Co above bcc.", "A non-collinear magnetic order, of which none was calculated, may be lower.", "Without a U, r²SCAN can turn an insulating sulfide or selenide with moments into a metal, as r²SCAN did GaV₄S₈ in our tests, though most such metals had no gap in HSE06 either.", "r²SCAN can give a metal moments that are too large, or that the real one lacks, and can choose the wrong order."], "values": {"formation_energy_eV_per_atom": -0.219, "energy_above_hull_meV_per_atom": 85, "cohesive_energy_eV_per_atom": 3.85, "band_gap_eV": 0.0, "states_at_fermi_level_per_eV_per_atom": 0.51, "unenhanced_sommerfeld_coefficient_mJ_per_K2_per_mol_of_atoms": 1.2, "density_g_per_cm3": 7.32, "volume_Å3_per_atom": 15.65, "magnetic_order": "ferromagnetic", "kind_of_order_is_decided_in_this_method": true, "net_moment_μB_per_formula_unit": 1.41, "dimensions_of_bonding": 3, "is_polar": false, "nearest_neighbours_Å": {"Co–Se": 2.52}, "neighbours": {"Co": "6 Se at 2.52 Å and 2 Co at 2.59 Å [CoSe₆ octahedron, angles 84 to 96°]", "Se": "6 Co at 2.52 Å"}, "lowest_mixture_of_other_formulas": [{"formula": "Co3Se4", "space_group": "Fd-3m", "share_of_atoms": 0.875, "formation_energy_eV_per_atom": -0.339, "structure_is_from": "the Materials Project"}, {"formula": "Co", "share_of_atoms": 0.125}], "energy_above_that_mixture_meV_per_atom": 78}, "measured": ["Measured: cohesive energy 721 kJ/mol, or 3.74 eV per atom (heats of formation).", "Measured: cohesive energy 721 kJ/mol (heats of formation).", "Measured: density 7.65 g/cm³ (hexagonal, 298 K).", "Measured: density 7.65 g/cm³ (NiAs type).", "Measured: density 7.65 g/cm³ (288 to 298 K).", "Measured: formation enthalpy -14.6 kcal/mol (298 K).", "Measured: formation enthalpy -0.317 eV/atom (298 K).", "Measured: volume 15.12 Å³/atom (diffraction)."], "structure": {"cell": {"a": 3.737, "c": 5.175}, "sites": [["Co", "2a", 0, 0, 0], ["Se", "2c", "1/3", "2/3", 0.25]], "relaxed_in": "r²SCAN", "before_relaxation": {"source": "a calculated one from the Materials Project", "space_group": "P6_3/mmc", "cell": {"a": 3.607, "c": 5.207}, "sites": [["Co", "2a", 0, 0, 0], ["Se", "2c", "1/3", "2/3", 0.25]]}}, "notes_on_the_results": {"notes": ["Through its 6 Se, Co shares faces with 2 Co, edges with 6 Co, and corners with 12 Co (Co–Se–Co 129°).", "The crystal lies 85 meV per atom above another structure of this formula, one built by analogy with a form of MnSe, in space group F-43m. That structure has a formation energy of −0.304 eV per atom and 21.0 Å³ per atom, and is listed with 2 atoms in its primitive cell. On its own mesh of k-points, that structure's gap is 0.9 eV in r²SCAN (a full calculation may find another magnetic order, and a gap that differs by about 1 eV).", "The relaxed crystal is itself among the listed phases, one from the Materials Project, and the Materials Project or the COD lists a sample in its space group."]}, "run_times": {"relaxation_and_ground_state": ["r²SCAN single point, 15 runs: from 6 s (4 atoms, 968 k-points, light settings) to 27 s (8 atoms, 432 k-points, spin-polarised, light settings) on 4 vCPUs, summing to 3.4 min.", "r²SCAN single point, 6 runs (spin-polarised): from 9 s (16 atoms, 288 k-points, light settings) to 46 s (16 atoms, 1,300 k-points) on 16 vCPUs (AMD EPYC), summing to 2.0 min.", "r²SCAN relaxation (4 atoms, 847 k-points, spin-polarised, 6 steps): 16 s on 4 vCPUs (AMD EPYC).", "r²SCAN relaxation, 4 runs (spin-polarised): from 7 s (8 atoms, 280 k-points, 6 steps) to 21 s (16 atoms, 160 k-points, 5 steps) on 16 vCPUs (AMD EPYC), summing to 56 s.", "r²SCAN single point (4 atoms, 968 k-points, spin-polarised, light settings): 20 s on 4 vCPUs (AMD EPYC).", "r²SCAN single point (8 atoms, 72 k-points, spin-polarised): 6 s on 4 vCPUs (AMD EPYC).", "r²SCAN relaxation (8 atoms, 280 k-points, spin-polarised, 5 steps): 14 s on 16 vCPUs (AMD EPYC).", "r²SCAN single point with band energies (4 atoms, 5,200 k-points, bands at 268 k-points, spin-polarised): 13 s on 16 vCPUs (AMD EPYC).", "Together these used 71 vCPU-minutes."]}}